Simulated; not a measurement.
{"formula": "Cs(BF4)2", "space_group": "C2/m", "property": "magnetic ground state among collinear orders", "method": {"name": "r²SCAN", "program": "dft", "known_error": "On insulators without a U in our tests, it told rightly whether a magnet has a net moment or is an antiferromagnet in 124 of 135, missed measured ordered moments by 0.4 μB on average, and gave an order to 9 of 22 that really have none. Its competing phases and elements may have used any of our builds. Put on one zero, their energies agreed within 0.13 meV per atom in nine of ten, but about one magnetic run in fifty ended in another state."}, "notes": ["The moments are spins alone, and a site's is that within a sphere whose radius is about 0.4 of its atom's shortest bond.", "A label such as F1 counts that element's sites, in the structure's order.", "Where the moments lie on non-metals, the gap in r²SCAN can be far narrower than a hybrid functional's."], "caution": "Some of these results are doubtful; see the notes after them.", "values": {"magnetic_order": "ferromagnetic", "kind_of_order_is_decided_in_this_method": false, "net_moment_μB_per_formula_unit": 1.0, "magnetisation_T": 0.064, "site_moments_μB": {"F1": 0.07, "F2": 0.37}}, "structure": {"cell": {"a": 8.592, "b": 6.88, "c": 7.326, "beta": 123.37}, "sites": [["Cs", "2a", 0, 0, 0], ["B", "4i", 0.2524, 0, 0.7129], ["F", "4i", 0.2134, 0, 0.5043], ["F", "4i", 0.4638, 0, 0.8435], ["F", "8j", 0.199, 0.1656, 0.7675]], "relaxed_in": "r²SCAN", "starting_structure": "a calculated one from the Alexandria database"}, "ground_state": {"method": "r²SCAN", "program": "dft", "energy_above_hull_meV_per_atom": 38}, "notes_on_the_results": {"notes": ["The lowest orders that were compared lie within 1 meV per magnetic atom of each other, so in this method the crystal would order only below about 10 K, if at all, unless other pairs of spins couple more strongly.", "The magnetic order is undecided, since the lowest states are too close to rank with confidence. One of them has opposed spins and no net moment, and the values are for another.", "This is the lowest state found from 13 collinear starts. With the full k-points, and relaxed only where that promised a gain, the best other state, in which the share of F2–F2 pairs that are opposed is half at 5.37 Å and all at 5.40 Å, lies within 0.1 meV per magnetic atom of it. The atoms that count as magnetic here are 1/4 of the F."]}}